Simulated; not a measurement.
{"formula": "Li6CoOF6", "space_group": "C2/m", "property": "relaxed structure and formation energy", "method": {"name": "r²SCAN+U (U = 2.3 eV on Co)", "program": "dft", "known_error": "On oxides and halides with a U in our tests, it missed measured formation enthalpies by 0.03 eV per atom and volumes by 1% on average. Its competing phases and elements may have used any of our builds. Put on one zero, their energies agreed within 0.13 meV per atom in nine of ten, but about one magnetic run in fifty ended in another state."}, "notes": ["A learned potential took the relaxation's first steps, and DFT finished it. No distortion of lower symmetry was looked for, except any that an order of spins or orbitals brings, so the crystal may be unstable against one.", "The hull is built from a list of measured and predicted phases of these elements, in the same method. Most of those were relaxed by a learned potential and then loosely by DFT, which in a few left the potential's cell as it was.", "The energies of the metals with a U, and of O₂, F₂ and Cl₂, each have a shift that is fitted to measured formation enthalpies.", "In our tests on fluorides of Cr and Co, the method favoured the metal's higher valence by about 0.2 eV per metal atom, which bears on the energy above the hull.", "A label such as Li1 counts that element's sites, in the structure's order.", "The formation energy is relative to bcc Li, Co's fitted energy, O₂'s fitted energy and F₂'s fitted energy.", "Its gap is called direct or indirect in the zone of the magnetic cell, which is twice as large as the crystal's primitive cell and folds its bands.", "In our tests on five chlorides and bromides, the gap in r²SCAN with a U was up to 1.5 eV too narrow. We have tested no fluoride, whose gap may be several eV too narrow.", "r²SCAN+U can choose the wrong magnetic order, or give one to a crystal that really has none.", "With a U, an order of the d orbitals can distort a crystal far more than it really does."], "caution": "Some of these results are doubtful; see the notes after them.", "values": {"formation_energy_eV_per_atom": -2.875, "energy_above_hull_meV_per_atom": 29, "band_gap_eV": 2.71, "gap_is_direct": false, "least_direct_gap_eV": 2.91, "density_g_per_cm3": 3.27, "volume_Å3_per_atom": 8.37, "magnetic_order": "antiferromagnetic", "kind_of_order_is_decided_in_this_method": true, "net_moment_μB_per_formula_unit": 0.0, "dimensions_of_bonding": 3, "is_polar": false, "nearest_neighbours_Å": {"Li–F": 1.97, "Co–O": 2.03}, "neighbours": {"Li1 and Li2": "6 F at 1.97 to 2.03 Å [LiF₆ octahedron]", "Li3": "5 F (3 at 2.02 and 2 at 2.04 Å) and 1 O at 2.15 Å [LiF₅O octahedron]", "Co": "4 O at 2.03 Å and 2 F at 2.21 Å [CoO₄F₂ octahedron]", "O": "4 Co at 2.03 Å and 2 Li at 2.15 Å", "F1": "5 Li (1 at 1.97, 2 at 2.02 and 2 at 2.04 Å) and 1 Co at 2.21 Å", "F2 and F3": "6 Li at 1.97 to 2.03 Å"}, "shortest_distances_of_other_pairs_Å": {"Li–Li": 2.82, "Co–Co": 2.87, "Li–Co": 2.94}, "lowest_mixture_of_other_formulas": [{"formula": "LiF", "space_group": "Fm-3m", "share_of_atoms": 0.857, "formation_energy_eV_per_atom": -3.182, "structure_is_from": "the Materials Project"}, {"formula": "CoO", "space_group": "P6_3mc", "share_of_atoms": 0.143, "formation_energy_eV_per_atom": -1.233, "structure_is_from": "the Materials Project"}], "energy_above_that_mixture_meV_per_atom": 29}, "structure": {"cell": {"a": 28.641, "b": 2.868, "c": 2.866, "beta": 95.42}, "sites": [["Li", "4i", 0.1464, 0, 0.1521], ["Li", "4i", 0.2847, 0, 0.2827], ["Li", "4i", 0.4247, 0, 0.4174], ["Co", "2a", 0, 0, 0], ["O", "2d", 0, 0.5, 0.5], ["F", "4i", 0.0774, 0, 0.0885], ["F", "4i", 0.2154, 0, 0.2174], ["F", "4i", 0.354, 0, 0.348]], "relaxed_in": "r²SCAN+U (U = 2.3 eV on Co)", "before_relaxation": {"source": "a calculated one from the Materials Project", "space_group": "I4/mmm", "cell": {"a": 2.904, "c": 29.241}, "sites": [["Li", "4e", 0, 0, 0.1459], ["Li", "4e", 0, 0, 0.2849], ["Li", "4e", 0, 0, 0.4256], ["Co", "2a", 0, 0, 0], ["O", "2b", 0, 0, 0.5], ["F", "4e", 0, 0, 0.0766], ["F", "4e", 0, 0, 0.2153], ["F", "4e", 0, 0, 0.3545]]}}, "notes_on_the_results": {"notes": ["The crystal's structure is within 0.1 Å of space group I4/mmm.", "The crystal's relaxation began in space group I4/mmm with 14 atoms in the primitive cell, and didn't keep that symmetry.", "Through its 6 F, Li1 shares edges with 12 Li, and corners with 5 Li (Li–F–Li 179 to 180°) and 1 Co. Through its 6 F, Li2 shares edges with 12 Li, and corners with 6 Li (Li–F–Li 180°). Through its 1 O and 5 F, Li3 shares edges with 8 Li and 4 Co, and corners with 6 Li (Li–F/O–Li 176 to 180°). Through its 4 O and 2 F, Co shares edges with 8 Li and 4 Co, and corners with 2 Li and 4 Co (Co–O–Co 180°).", "The CoO in the mixture lies 4 meV per atom below its usual form, which is in space group Fm-3m (COD 1533087).", "No other structure of this formula was found to lie lower.", "Occupations of the d shells' natural orbitals, out of 1 for each spin, with U = 2.3 eV on Co: Co, majority 1.00 × 3, 0.99 × 2 and minority 1.00, 0.99, 0.19, 0.07, 0.06.", "The electrons with a U may settle in several states, and this is the lowest that a search found in this cell. The orbitals with a U have less symmetry than the starting structure, and the atoms were free to follow."]}, "run_times": {"relaxation_and_ground_state": ["r²SCAN+U single point (14 atoms, 81 k-points, spin-polarised): 17 s on 4 vCPUs (AMD EPYC).", "r²SCAN+U search for the lowest filling of the orbitals, 3 runs (spin-polarised, light settings): from 24 s (28 atoms, 15 k-points) to 70 s (14 atoms, 25 k-points) on 4 vCPUs (Intel Xeon), summing to 2.2 min.", "r²SCAN+U single point, 10 runs (14 atoms): from 5 s to 23 s (both of those: 81 k-points, spin-polarised) on 4 vCPUs, summing to 2.4 min.", "r²SCAN+U single point, 10 runs (spin-polarised): from 9 s (28 atoms, 50 k-points, light settings) to 66 s (56 atoms, 84 k-points, light settings) on 16 vCPUs, summing to 3.2 min.", "r²SCAN+U relaxation (14 atoms, 81 k-points, spin-polarised, 5 steps): 32 s on 4 vCPUs (Intel Xeon).", "r²SCAN+U relaxation, 4 runs (spin-polarised): from 11 s (14 atoms, 81 k-points, 5 steps) to 65 s (28 atoms, 225 k-points, 6 steps) on 16 vCPUs (Intel Xeon), summing to 1.8 min.", "r²SCAN+U single point with band energies, 2 runs (28 atoms, 225 k-points, spin-polarised): 11 s (bands at 30 k-points) and 39 s (bands at 84 k-points) on 16 vCPUs.", "Together these used 1.9 vCPU-hours."]}}